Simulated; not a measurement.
{"formula": "Sc2Si9B36C", "space_group": "Cm", "property": "refractive index and optical absorption", "method": {"name": "r²SCAN by independent particles, moved to HSE06's gap, without excitons, local fields, phonons or spin–orbit coupling", "program": "dft", "known_error": "In our tests on 54 crystals with direct gaps over 1.2 eV, it missed the refractive index measured below the gap by 3% on average, while Abbe numbers were about a quarter too high, and absorption near the edge was often only half the measured."}, "notes": ["The onsets share the error of HSE06's gap. In our tests on 150 semiconductors to which it gave 1 to 4 eV, HSE06 missed the measured gap by 0.3 eV on average, and was up to about 1 eV too narrow in ionic ones.", "Coordinates of k are in the reciprocal axes of the conventional cell.", "The remaining notes are on the crystal's structure and ground state.", "In an intermetallic compound, boride, carbide or silicide of a transition metal, the gap in r²SCAN can be too wide as well as too narrow."], "caution": "Some of these results are doubtful; see the notes after them.", "structure": {"cell": {"a": 12.399, "b": 10.061, "c": 7.943, "beta": 105.45}, "sites": [["Sc", "4b", 0.0019, 0.2509, -0.0027], ["Si", "2a", 0.0119, 0, 0.8411], ["Si", "2a", 0.1763, 0, 0.0739], ["Si", "2a", 0.3184, 0, 0.9287], ["Si", "2a", 0.4858, 0, 0.1551], ["Si", "2a", 0.7946, 0, 0.4569], ["Si", "4b", 0.2093, 0.1948, 0.2438], ["Si", "4b", 0.2911, 0.1936, 0.7571], ["B", "2a", 0.6235, 0, 0.0542], ["B", "2a", 0.7326, 0, 0.7739], ["B", "2a", 0.755, 0, 0.2043], ["B", "2a", 0.8715, 0, 0.9352], ["B", "4b", 0.0143, 0.157, 0.6777], ["B", "4b", 0.0385, 0.0865, 0.4805], ["B", "4b", 0.0528, 0.3248, 0.7011], ["B", "4b", 0.0925, 0.2211, 0.3774], ["B", "4b", 0.1029, 0.3708, 0.5168], ["B", "4b", 0.1326, 0.2069, 0.6082], ["B", "4b", 0.138, 0.4097, 0.8716], ["B", "4b", 0.2133, 0.3548, 0.0799], ["B", "4b", 0.2834, 0.3563, 0.9104], ["B", "4b", 0.3584, 0.4094, 0.1245], ["B", "4b", 0.3694, 0.1999, 0.3924], ["B", "4b", 0.4013, 0.3545, 0.4944], ["B", "4b", 0.4098, 0.214, 0.6261], ["B", "4b", 0.4469, 0.3213, 0.3013], ["B", "4b", 0.4616, 0.0837, 0.5226], ["B", "4b", 0.4893, 0.1516, 0.3264], ["C", "2a", 0.6826, 0, 0.5656]], "relaxed_in": "r²SCAN", "starting_structure": "a guess, made by putting other elements into another crystal's structure, and relaxing or resizing it with learned potentials"}, "values": {"refractive_index_at_long_wavelengths": 3.19, "electronic_permittivity": 10.2, "refractive_index_at_589_nm": 3.81, "refractive_index_at_589_nm_by_polarisation": {"at 27° from c": 3.58, "along b": 3.87, "at 42° from a": 3.97}, "birefringence_at_long_wavelengths": 0.12, "birefringence_at_589_nm": 0.382, "abbe_number": null, "onset_of_direct_absorption_at_1_per_μm_eV": 1.67, "onset_above_band_gap_eV": 0.27, "onset_of_direct_absorption_at_10_per_μm_eV": 2.34, "direct_absorption_at_589_nm_per_μm": 6.6, "efficiency_of_an_ideal_solar_cell_0.5_μm_thick_by_direct_absorption_percent": 22.4}, "ground_state": {"method": "r²SCAN", "program": "dft", "energy_above_hull_meV_per_atom": 0, "magnetic_order": "none"}, "notes_on_the_results": {"notes": ["Every transition is moved up by 0.57 eV, which makes the least direct gap 1.64 eV, as in HSE06. The band gap in HSE06 is 1.40 eV, and without phonons nothing is absorbed between the two.", "The transition across r²SCAN's least direct gap, at the zone-boundary point k = (0, 0, 0.5), is weak: its Kane energy 2|p|²/m is 0.20 eV, as a mean over polarisations. The first transition at that point whose mean Kane energy is 1 eV or more lies 1.88 eV higher.", "Some polarisation reaches 1 per μm at 1.64 eV, and at 1.95 eV all of them do, a spread of 0.31 eV. The first polarisation lies at 25° from c and the last nearly perpendicular to the bc plane, 74° apart.", "Up to 9 eV, the mean ε₂, smoothed, has peaks of 10 at 3.1 eV and 11 at 6.7 eV.", "Light of 589 nm lies above the direct gap, so the index there is the real part of a complex one, which we haven't tested and which can change fast with the wavelength. The mean index rises by 0.3274 from 656 to 486 nm, for an Abbe number of 8.6, which doesn't count, since the crystal absorbs at or near those wavelengths.", "Sunlight (AM1.5G) offers 32.9 mA/cm² above the band gap of 1.40 eV, of which a film 500 nm thick on a mirror, with no reflection at its front, absorbs 22.3 by direct transitions. With only the radiative loss of a perfect absorber with that gap, a film's efficiency would be 22.4%."]}, "run_times": {"this_property": ["HSE06 single point with band energies (48 atoms, 45 k-points, bands at 6 k-points): 76 s on 32 vCPUs (AMD EPYC).", "r²SCAN single point with independent-particle optics, 2 runs (48 atoms, 75 k-points): 36 s (1 k-point for the optics, 68 empty bands) and 10 min (126 empty bands) on 16 vCPUs (AMD EPYC).", "Together these used 3.5 vCPU-hours."]}}